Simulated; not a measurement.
{"formula": "Zr3Sn2Se8", "space_group": "C2/m", "property": "point defect", "of": {"defect": "Sn on Zr's site", "site": ["Zr", "2a", 0, 0, 0]}, "method": {"name": "HSE06 supercell at one k-point, with the atoms held where r²SCAN+rVV10 left them after a search in PBEsol, and corrected for its size", "program": "VASP 6.6.1, with our DFT code for the band gap and the permittivities, our DFT code for the step to the valence-band top, and pydefect 0.10.1 for the correction", "known_error": "This sort of defect wasn't checked systematically, but donors' levels deeper than 0.1 eV were 0.3 eV from measured ones on average, and anion vacancies' 0.5 eV. Any check of this hybrid's levels against measurement, here or in the notes, used r²SCAN's step from the supercell's highest filled level to the valence-band top. None was repeated with the hybrid's own step, which is used here. That step is calculated in our DFT code, and is taken to be the same in VASP."}, "notes": ["Charges from +2 to −2 were calculated, in a supercell of 52 atoms whose images lie 10.2 Å apart. There, at one mean-value k-point, away from Γ, VASP relaxed 16 defect structures with PBEsol, and then, with r²SCAN+rVV10, the best at each charge that the defect held. A relaxation stops, often at its first step in the second functional, once it is predicted to gain under 4 meV more in the first or 8 meV in the second, and that gain is counted. One that runs out of steps may have up to 50 meV left. The size correction (after Kumagai and Oba) uses a static permittivity of 35 to 97 by axis. Of two sites it is on the one that is lowest at a charge of 0, by 0.09 eV in PBEsol. Its other charges were started only there, and on another site its levels may differ.", "An electron that might trap itself beside it wasn't sought. Only the nearest neighbours are listed, so longer bonds may be left out."], "caution": "Some of these results are doubtful; see the notes after them.", "values": {"host_band_gap_eV": 0.9, "stable_charges": [0, -2], "further_charges_may_be_stable": true, "transition_levels": [{"charges": "0/-2", "above_valence_band_eV": 0.66, "below_conduction_band_eV": 0.24}]}, "structure": {"cell": {"a": 14.494, "b": 7.68, "c": 6.749, "beta": 107.25}, "sites": [["Zr", "2a", 0, 0, 0], ["Zr", "4h", 0, 0.2623, 0.5], ["Sn", "4i", 0.2513, 0, 0.8341], ["Se", "4i", 0.1093, 0, 0.3982], ["Se", "4i", 0.3835, 0, 0.5614], ["Se", "8j", 0.1119, 0.2426, 0.9013]], "relaxed_in": "r²SCAN+rVV10", "starting_structure": "a calculated one from the Alexandria database"}, "ground_state": {"method": "r²SCAN+rVV10", "program": "our DFT code", "energy_above_hull_meV_per_atom": 82, "magnetic_order": "none"}, "notes_on_the_results": {"notes": ["VASP then ran HSE06 on three of the defect's structures and on the perfect cell, with the atoms held. Those are the states that were stable in r²SCAN or might become so, and the hybrid hasn't tested any other charge. The valence-band top is the perfect cell's highest level, moved by HSE06's own step from its k-point to the true top, and the gap of 0.9 eV is HSE06's by our DFT code. These values leave out spin–orbit coupling, which hardly changes the ground state's gap. The step from the perfect cell's highest filled level to the valence-band top is 0.50 eV, by two HSE06 runs in our DFT code on r²SCAN+rVV10's structures: the perfect supercell at its one k-point, and the crystal's own cell on a k-mesh. Having only one k-point shifts that level, usually downwards through the exact exchange, and counting the step from it cancels that error.", "As the Fermi level rises through the gap, the defect's charge goes from 0 to −2. (0/−2) lies 0.66 eV above the valence-band top and 0.24 eV below the conduction-band bottom. It takes more than one electron at once, but there the charge −1 lies 0.08 eV higher, so near that a negative U isn't shown. No positive state was found to be stable in the gap.", "Counting from the valence-band top, the study from r²SCAN+rVV10's energies, in the same gap, has (0/−2) at 0.61 eV.", "At a charge of 0, it has 6 Se at 2.66 to 2.73 Å, where Zr had 6 Se at 2.68 Å. At a charge of −2, it has 6 Se at 2.81 to 2.87 Å, where Zr had 6 Se at 2.68 Å.", "That near the conduction-band bottom, and at so high a charge, (0/−2) may not lie in the gap at all, given the error of the correction for the cell's size.", "The remaining notes are on the crystal's structure and ground state.", "At its size, the gap in r²SCAN+rVV10 is typically 20 to 40% too narrow, by our tests, and can be under half the real one."]}, "run_times": {"this_property": ["Our DFT code, r²SCAN single point, 2 runs (13 atoms): 13 s (30 k-points) and 20 s (120 k-points) on 4 vCPUs (Intel Xeon).", "Our DFT code, r²SCAN single point with band energies, 2 runs (13 atoms, 72 k-points): 12 s (bands at 37 k-points) and 16 s (bands at 117 k-points) on 16 vCPUs (AMD EPYC).", "Our DFT code, r²SCAN single point with band energies, 2 runs (13 atoms): 17 s (60 k-points, bands at 4 k-points) and 19 s (72 k-points, bands at 17 k-points) on 4 vCPUs.", "Our DFT code, HSE06 single point with band energies (13 atoms, 48 k-points, bands at 3 k-points): 7.1 min on 16 vCPUs (Intel Xeon).", "Our DFT code, r²SCAN DFPT Γ-point phonons, permittivity and Born charges with their ground state (13 atoms, 72 k-points, 252-point k-mesh for the density and further k-points of its own for the field's response): 5.4 min on 16 vCPUs (Intel Xeon).", "pydefect, finite-size charge corrections, 16 runs: 2 to 3 s each on 4 vCPUs, summing to 36 s.", "Our DFT code, HSE06 single point of the perfect supercell for the step to the valence-band top (52 atoms, 1 k-point): 15 s on 16 vCPUs (Intel Xeon).", "Our DFT code, HSE06 single point with band edges for the step to the valence-band top (13 atoms, 64 k-points): 18 s on 16 vCPUs (Intel Xeon).", "Its runs, timed or not, include those on the perfect crystal, and the semilocal search for the defect's structures."]}}